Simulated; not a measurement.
{"formula": "Au3In", "space_group": "Pmmn", "property": "optical response and colour of a metal", "method": {"name": "r²SCAN", "program": "dft", "known_error": "In our tests on 21 metals, its reflectance near 633 nm missed the measured one by 4 percentage points in the median, but by 19 to 28 in copper, TiN and AuAl₂, and in an earlier test by 38 in VN."}, "notes": ["The spectrum is that of independent particles, without local fields or spin–orbit coupling. The free electrons' damping isn't calculated, but taken as 0.1 eV. The transitions between bands are smeared by 0.1 eV, and their lifetimes, which would smooth peaks and dips, are left out.", "A reflectance is a flat surface's at normal incidence, and the colour is that of its mirror reflection in daylight. They and ε are means over polarisations. The film is free-standing and has that mean ε, and the sunlight is AM1.5G. The sphere is far smaller than the wavelength, and a value for a range is a mean over photon energy.", "r²SCAN puts the filled d bands of Au too high, so any transitions from them begin too low, in a true metal by some tenths of an eV.", "The lowest plasmon is taken as the first energy at which ε₁ rises through zero with an ε₂ under 2, or under 5 if that zero is sharp."], "caution": "The crystal's structure or ground state is in some doubt; see the notes after the results.", "values": {"unscreened_plasma_energy_of_free_electrons_eV": 8.36, "least_unscreened_plasma_energy_over_polarisations_eV": 7.73, "polarisation_of_plasmon_and_onset": "along a", "lowest_plasmon_eV": null, "interband_onset_eV": null, "reflectance_percent": {"450 nm": 63, "550 nm": 61, "633 nm": 63, "650 nm": 66}, "permittivity_at_633_nm": {"ε1": -8.1, "ε2": 10}, "interband_ε2": {"0.5 eV": 33, "0.75 eV": 23, "1 eV": 17, "1.25 eV": 8.3, "1.5 eV": 6.2, "2 eV": 10, "3 eV": 8.5, "5 eV": 4.0}, "plasmonic_quality_−ε1/ε2_at_633_nm": 0.79, "colour_CIELAB": {"L*": 83, "a*": 1, "b*": -1, "C*": 1}, "sunlight_absorbed_by_an_opaque_piece_percent": 22, "daylight_through_a_10_nm_film_percent": 31, "width_of_hyperbolic_range_eV": 0.0, "absorption_of_a_small_sphere_in_water_um2_per_um3": {"400 to 700 nm": 21, "700 to 1350 nm": 1.9}, "mean_interband_ε2_from_800_to_2500_nm": 16}, "structure": {"origin_choice": 2, "cell": {"a": 4.729, "b": 6.001, "c": 5.186}, "sites": [["Au", "2a", 0.25, 0.25, 0.1626], ["Au", "4e", 0.25, 0.0017, 0.6658], ["In", "2b", 0.25, 0.75, 0.1702]], "relaxed_in": "r²SCAN", "starting_structure": "a measured one from the Crystallography Open Database"}, "ground_state": {"method": "r²SCAN", "program": "dft", "energy_above_hull_meV_per_atom": 1, "magnetic_order": "none"}, "notes_on_the_results": {"notes": ["The free electrons' plasma energy is 8.36 eV (9.1 along a, 8.2 along b and 7.7 along c). The plasmon is given for light polarised along a, where the crystal conducts best. That polarisation's ε₁ first rises through zero at 5.14 eV, but with an ε₂ of 3.9 that is too damped to count as a plasmon. With such a loss a zero counts only if its width is under a fifth of its energy, and this one's is 3.66 eV. That polarisation has no plasmon up to 21 eV.", "Up to 8 eV, the mean ε₂ of the transitions between bands has local peaks of 13 at 2.3 eV and 4.8 at 6.4 eV. For light polarised along a, the ε₂ of the transitions between bands is already over 1 at 0.3 eV, the lowest energy that is looked at, so no onset is given.", "At 633 nm, by axis, ε is −11 + 10i along a, −5.4 + 10i along b and −7.7 + 10i along c. Depending on the polarisation, it reflects 70% along a, 56% along b and 62% along c, a contrast of 14 points.", "Between 0.5 and 5 eV, a small sphere of it in water absorbs with its most prominent peak at 4.44 eV, where its cross-section for each volume is 95 μm² per μm³ and ε is −2.2 + 4.4i for the polarisation that absorbs most. The sphere's plasmon needs ε₁ near −3.5 and a small ε₂.", "From 6.47 eV to 7.16 eV, ε₁ is negative for one polarisation and positive for another, and that is the widest of several such stretches. But to count as hyperbolic it has to be larger in size than ε₂ in both, and no such range is 0.05 eV wide. Within that stretch it comes nearest at 6.88 eV, where ε is −0.15 + 4.7i along a, 0.18 + 4.5i along b and −0.18 + 4.6i along c.", "The remaining notes are on the crystal's structure and ground state.", "Learned potentials relaxed some other structures of this formula and put them higher, and DFT didn't calculate them, so one may still be lower."]}, "run_times": {"this_property": ["r²SCAN single point with independent-particle optics (8 atoms, 420 k-points, 44 empty bands): 17 min on 16 vCPUs (AMD EPYC)."]}}